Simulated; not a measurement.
{"formula": "C2H2O4", "space_group": "P2_1/c", "property": "spin–orbit splittings at the band edges", "method": {"name": "r²SCAN with spin–orbit coupling", "program": "dft", "known_error": "In our tests on 11 semiconductors with no atom heavier than tellurium, r²SCAN's split-off energies were typically 5% under the measured ones (in Carrier and Wei, arXiv:cond-mat/0403409), while its gaps are usually too narrow, and its spin splittings have had only one test against measurement (Sakano et al., arXiv:1205.3005)."}, "notes": ["The bands, and so the gap, were made self-consistent with spin–orbit coupling, with no atom moved.", "The crystal has an inversion, which with time reversal keeps every level twofold, so no band's spins are split.", "Coordinates of k are in the reciprocal axes of the conventional cell.", "The remaining notes are on the crystal's structure and ground state.", "In a crystal of molecules, the gap in r²SCAN+rVV10 was typically 35 to 45% narrower than by G₀W₀ in our tests."], "values": {"r²SCAN_gap_without_the_coupling_eV": 3.67, "r²SCAN_gap_with_the_coupling_eV": 3.67, "valence_top_at": "zone-boundary point k = (0.5, 0, 0)", "conduction_bottom_at": "near k = (0.07, 0, 0.24)", "valence_spin_splitting_meV": 0, "valence_spin_splitting_coefficient_α_eV_Å": 0, "conduction_spin_splitting_meV": 0, "conduction_spin_splitting_coefficient_α_eV_Å": 0}, "structure": {"cell": {"a": 5.262, "b": 5.755, "c": 5.3, "beta": 117.01}, "sites": [["C", "4e", 0.1446, 0.0025, -0.0015], ["H", "4e", 0.4731, 0.1034, 0.8019], ["O", "4e", 0.177, 0.1081, 0.815], ["O", "4e", 0.3397, 0.6109, 0.7087]], "relaxed_in": "r²SCAN+rVV10", "starting_structure": "a measured one from the Crystallography Open Database"}, "ground_state": {"method": "r²SCAN+rVV10", "program": "dft", "energy_above_hull_meV_per_atom": 93, "magnetic_order": "none"}, "notes_on_the_results": {"notes": ["Without the coupling, neither edge is a threefold level that lies clear of the other bands, so no split-off energy is given.", "The remaining notes are on the crystal's structure and ground state.", "Its volume ends 9% smaller than in the measured structure from which it began. The calculation leaves out thermal and zero-point expansion."]}, "run_times": {"this_property": ["r²SCAN single point, 2 runs (16 atoms): 8 s (60 k-points) and 19 s (256 k-points) on 4 vCPUs (Intel Xeon).", "r²SCAN single point with band energies (16 atoms, 60 k-points, bands at 121 k-points): 5 s on 16 vCPUs (Intel Xeon).", "r²SCAN single point with band energies (16 atoms, 60 k-points, bands at 21 k-points): 4 s on 4 vCPUs (AMD EPYC).", "r²SCAN+SOC single point with band energies (16 atoms, 60 k-points, with a search for the band edges over many further k-points): 14 s on 16 vCPUs (Intel Xeon).", "Together these used 7.1 vCPU-minutes."]}}